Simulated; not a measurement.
{"formula": "Sr2Ni3IrSb4", "space_group": "P-4m2", "property": "electric field gradients and quadrupole couplings", "method": {"name": "r²SCAN", "program": "our DFT code", "known_error": "In our tests on 74 crystals, none a known magnet or with a U, 83 quadrupole couplings lay typically 10% from the measured ones, but small ones can be far off, and in four salts with nearly degenerate d orbitals Fe's Mössbauer splittings were mostly 1.6 to 3 times too large."}, "notes": ["The gradients are for atoms at rest. Vzz is the tensor's principal value of largest size. A coupling is the size of eQVzz/h, for the isotope's tabulated quadrupole moment Q (Stone, IAEA, INDC(NDS)-0833, 2021). A site's number counts its element's sites in the structure's order. The gradients are calculated with harder PAW data than usual, which can change the gradients at elements other than Ir by about a tenth.", "Spin–orbit coupling is left out, which can move the gradients at and beside Ir and Sb. In our tests it moved some heavy elements' by next to nothing, and Bi's in Bi₂Se₃ by over half."], "caution": "Some of these results are doubtful; see the notes after them.", "structure": {"cell": {"a": 4.522, "c": 10.275}, "sites": [["Sr", "2g", 0, 0.5, 0.2458], ["Ni", "1a", 0, 0, 0], ["Ni", "2g", 0, 0.5, 0.6201], ["Ir", "1b", 0.5, 0.5, 0], ["Sb", "1c", 0.5, 0.5, 0.5], ["Sb", "1d", 0, 0, 0.5], ["Sb", "2g", 0, 0.5, 0.8691]], "relaxed_in": "r²SCAN", "starting_structure": "a calculated one from the Alexandria database"}, "values": {"sites": {"Sr": {"Vzz_1e21_V_per_m2": -0.85, "asymmetry": 0.8, "isotope": "87Sr", "quadrupole_coupling_size_MHz": 6.3, "highest_NQR_line_MHz": 0.993}, "Ni1": {"Vzz_1e21_V_per_m2": 1.42, "asymmetry": 0.0, "isotope": "61Ni", "quadrupole_coupling_size_MHz": 5.58, "highest_NQR_line_MHz": 2.79}, "Ni2": {"Vzz_1e21_V_per_m2": -1.68, "asymmetry": 0.28, "isotope": "61Ni", "quadrupole_coupling_size_MHz": 6.58, "highest_NQR_line_MHz": 3.33}, "Sb1": {"Vzz_1e21_V_per_m2": -22.4, "asymmetry": 0.0, "isotope": "121Sb", "quadrupole_coupling_size_MHz": 294, "highest_NQR_line_MHz": 88.1}, "Sb2": {"Vzz_1e21_V_per_m2": -22.6, "asymmetry": 0.0, "isotope": "121Sb", "quadrupole_coupling_size_MHz": 297, "highest_NQR_line_MHz": 89.1}, "Sb3": {"Vzz_1e21_V_per_m2": 1.87, "asymmetry": 0.65, "isotope": "121Sb", "quadrupole_coupling_size_MHz": 24.6, "highest_NQR_line_MHz": 6.9}}}, "ground_state": {"method": "r²SCAN", "program": "our DFT code", "energy_above_hull_meV_per_atom": 47, "magnetic_order": "ferromagnetic", "kind_of_order_is_decided_in_this_method": false}, "notes_on_the_results": {"notes": ["The run for the nuclei lost most of the crystal's weak moments, so its values aren't those of the magnetic state.", "By Löwdin's projections, Ir's d orbitals hold 8.27 electrons, and dxy + dx²−y² − (dxz + dyz)/2 − dz² is −0.11, with z along the axis of Vzz. These counts move charge from anions to cations, so they compare only between sites with like neighbours, and to about 0.03 electron. A positive imbalance makes Vzz more positive, but uneven p orbitals, which aren't counted, often outweigh it.", "The gradient at Ni1, Ni2 and Ir is less sure than the known error says. In our repeats of gradients over 0.3 × 10²¹ V/m² that passed our other checks, our DFT code's and VASP's sizes differed by over a quarter at 17 of 48 sites of Ni and 12 of 44 of Ir, against 4% of all others.", "At Sr, Ni1, Ni2, Sb1, Sb2 and Sb3, a coarser mesh of k-points may change the gradient by up to a quarter, or by 0.04 × 10²¹ V/m² where it is small.", "Where the asymmetry is near 1, Vzz's sign and axis say little.", "The remaining notes are on the crystal's structure and ground state.", "The magnetic order is undecided, since the lowest states are too close to rank with confidence. DFT often gives a metal weak moments that the real one lacks, so this one's may not be real."]}, "run_times": {"this_property": ["Our DFT code, r²SCAN single point with electric field gradients, 2 runs (10 atoms, spin-polarised, 800 eV cutoff): 5.6 min (968 k-points) and 15 min (1,960 k-points) on 16 vCPUs (AMD EPYC).", "Our DFT code, r²SCAN single point (10 atoms, 432 k-points, spin-polarised): 92 s on 16 vCPUs (AMD EPYC).", "Together these used 5.9 vCPU-hours."]}}